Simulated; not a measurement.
{"film": "amorphous Ga–Zn oxide (Ga:Zn = 1:2)", "defect": "one added Cl", "series": "Added Cl atoms in amorphous Ga–Zn oxide (Ga:Zn = 1:2), from site to site", "method": "Plane-wave PAW DFT in our DFT code, at the one k-point (¼, ¼, ¼) and at the film's own fixed lattice. r²SCAN found the structures, with the middle of a smooth cutoff at 330 eV in the searches and then at 540 eV. HSE06, DD-PBE0 and HISS are single points at those structures, at 510 eV. DD-PBE0 has 1/ε∞ = 0.302 of exact exchange, by the film's calculated ε∞, and HISS is a double range-separated hybrid. An even number of electrons was relaxed without spin, and then tested for a lower magnetic state in r²SCAN, but not in the hybrids. \"HSE06, relaxed\" is no single point, but has each structure converged again in HSE06. At each charge DFT relaxed starting structures about the site. Where a first round of those gave a form of the wanted sort, with an even number of electrons, a learned potential proposed more. The lowest form of that sort was taken, which needn't be the lowest in the cell. Where hops were searched, it then settled, step by step, into any lower minimum that it reaches with its charge kept, either over less than 0.2 eV or, if that minimum is no hop away, by a way no higher than its lowest hop. The film wasn't annealed about it. Only the ion Cl⁻ was searched, between the film's atoms or in the place of an O that it pushes out. The first starts lay within about 3.5 Å of the chosen O, and were followed wherever they relaxed to. A formation energy has the Fermi level at the same method's conduction edge, counts Cl from ½Cl₂ at rest, and has Kumagai and Oba's correction for a charge's images. The edges are from a 2×2×2 mesh through Γ. Electrons that spread over more than a quarter of the atoms are the band's, and give no value. Atoms' charges and spins, lengths and harmonic wavenumbers are r²SCAN's, the last with all but the defect's own atoms held. A free energy adds the ideal gases, those atoms' modes and an O₂'s spin states, less the chosen O's three modes for each O of the film that those atoms include or replace, and no other change in the film's vibrations or edges. To see whether the glass itself had relaxed, each of r²SCAN's forms was undone and relaxed, which can miss a gain. A form one hop away wasn't, and may include one. It's the end of a hop that was recorded, and others may end lower. In, Ga and Zn count as bonded to O, F or N within 2.65, 2.35 and 2.5 Å, and to Cl within 0.35 more. Two anions are bonded within 2.1 Å, or 2.3 with Cl. A metal's count of O leaves out an added O₂. Its bond to O is broken or made if it passes that length by 0.15 Å on both sides. Coordinates are in Å from the middle of the defect's anions, or from the O that has most of a lone hole, as are a form's distances to the chosen site and to other forms. The film's change leaves out any atom that is added or taken out, with its bonds.", "film's_making": "The film is modelled by 7 cubic, periodic and stoichiometric cells of 156 atoms, with no surface and no hydrogen of their own. A learned potential cooled each from a melt, at 30 K/ps from 1,900 to 700 K, at no pressure. Most compositions were cooled more slowly, but those like this one then tend to crystallise. 1 more of this film's cells was dropped for beginning to crystallise. r²SCAN relaxed the cells to zero pressure, though a cube keeps a shear stress of about 1 GPa, and aged them: it put a vacancy (neutral, and +2) or a proton at each O, or a hydride beside each metal atom, relaxed, undid that and relaxed again, and kept any form that was over 0.04 eV lower with no O–O or metal–metal bond. A wider search can still find lower ones. A sputtered or ALD film isn't made so, and its structure may differ.", "known_errors": "At 30 sites of ten such defects in three compositions, r²SCAN's search was repeated with up to twice the starts and other random shakes. Of their 55 forms, 51 kept their energy within 0.05 eV. The other four differed by 0.3 to 0.5 eV (20 to 35% of r²SCAN's mean gap), two each way, so a search can miss a lower form. In cells four times as large, relaxed again in r²SCAN at the lower cutoff and with no new search, 55 formation energies moved by 0.13 eV, and 39 levels by 0.12 (root mean squares; both about 9% of that gap). Those of charged added O, of two holes and of two trapped electrons moved by up to 0.5. At the same structures, 16 r²SCAN levels differed in VASP by 0.04 eV, and 47 formation energies by 0.08 (root mean squares; 3 and 6% of that gap).", "lab_check": "No energy or level of this defect in an amorphous film was compared with a measurement, so those and their trends with composition are unchecked. In crystals, the enthalpies of making ZnCl₂, GaCl₃ and InCl₃ from their metals' oxides and Cl₂, with O₂ given off, were compared with measured ones, at 298 K and with r²SCAN's harmonic modes. HSE06's were 0.06 eV off for each Cl (a root mean square; 25% of these small enthalpies), within our bar of 0.2 eV, r²SCAN's 28%, DD-PBE0's 24% and HISS's 9%. HSE06's changes between metals were off by 12% of the measured changes, within our bar of 50%. None has dispersion, which would lower these open crystals, so errors may cancel there. HSE06's gap of amorphous InGaZnO₄ is 21% under measured ones, and DD-PBE0's and HISS's are 8 to 9% over.", "cell": {"atoms": "Ga24 Zn48 O84", "side_Å": 12.54, "film's_density_g/cm³": 5.14}, "site": "cell 6, site 126, an O that was chosen at random, apart from its cell's others", "cell's_gap_eV": {"r²SCAN": 1.54, "HSE06": 2.76, "DD-PBE0": 3.98, "HISS": 3.66, "HSE06, relaxed": 2.77}, "calculated_static_permittivity_in_the_correction": 10.6, "charges": [{"charge": "−1", "starting_structures": "45", "it_is": "a chloride ion", "its_anions": [{"atom": "Cl", "its_metals_(and_how_many_O_each_has)": "Zn at 2.41 Å (3 O), Zn at 2.42 Å (4 O), Zn at 2.47 Å (3 O)", "Bader_charge_e": -0.64}], "from_the_chosen_site_Å": 5.88, "film's_change": {"furthest_move": "O by 0.49 Å"}, "atoms_within_3.5_Å_xyz": "Cl 0.00 0.00 0.00; Zn 0.23 -1.99 1.33; Zn -1.36 -0.61 -1.91; Zn -2.08 1.30 0.29; O 0.90 1.96 2.02; O -1.72 -2.08 1.28; O 0.22 -1.79 -2.44; O -1.14 2.84 -0.23; O 1.73 -2.59 0.09; O -0.97 1.04 -2.86; Ga 0.40 3.12 0.74; Ga 1.87 -2.13 -1.77; O -3.23 0.38 -1.05; O 2.38 -0.81 2.41", "its_own_atoms'_wavenumbers_cm⁻¹": [236, 208, 164], "formation_energy_eV": {"r²SCAN": -1.83, "HSE06": -1.77, "DD-PBE0": -2.34, "HISS": -2.27, "HSE06, relaxed": -1.78}, "of_which_the_images'_correction_in_r²SCAN_eV": 0.13, "to_add_for_a_free_energy_eV": {"against": "1 bar of Cl₂", "100 °C": 0.35}}], "repeats": [{"method": "r²SCAN in VASP 6.6.1, with its usual PAW potentials (In_d, Ga_d, Zn, O and Cl), at 600 eV and at the same k-point and structures. Where a filled level lies within 0.5 eV of the conduction edge, the lower of a singlet and a triplet is taken. A charged cell's PBEsol start warns of BRMIX, as it begins from neutral atoms. The gases, the alignment, the gap and the edge are VASP's own, the last two from a run at Γ alone.", "cell's_gap_eV": 1.51, "formation_energy_by_charge_eV": {"−1": -1.8}}], "note_on_the_runs": "A run of rough relaxations has up to four, with the time of all and the steps of the longest.", "run_times": ["rough r²SCAN relaxations of a search, in our DFT code, 14 runs (156 to 157 atoms): 65 to 1,218 s each on 4 vCPUs (AMD EPYC, Intel Xeon).", "relaxations with a learned potential, and not DFT (157 atoms): 4 s on one shared H100.", "r²SCAN relaxation and single point, in our DFT code, 2 runs (156 to 157 atoms): 305 to 351 s each on 8 vCPUs (Intel Xeon).", "single points in HSE06, DD-PBE0, HISS, with the search for lower states, in our DFT code, 2 runs (156 to 157 atoms): 41 to 50 s each on one H100.", "HSE06 relaxation and single point, in our DFT code, 2 runs (156 to 157 atoms): 20 to 32 s each on one H100.", "r²SCAN force constants by finite differences, in our DFT code, 2 runs (156 to 157 atoms): 153 to 506 s each on 8 vCPUs (AMD EPYC, Intel Xeon).", "the molecule Cl₂ in each method, with its modes, in our DFT code (2 atoms): 122 s on 8 vCPUs (AMD EPYC).", "single points in r²SCAN, HSE06, DD-PBE0, HISS, with the search for lower states, in our DFT code (156 atoms): 105 s on one H100.", "single points in HSE06, with the search for lower states, in our DFT code (156 atoms): 33 s on one H100."]}